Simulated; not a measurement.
{"step": "C2H4* → 2 CH2*", "face": "TiN(100)", "about": "Part of a network of reactions for the thermal atomic layer deposition of TiN on itself. The slab was cut from the crystal at rev-vdW-DF2's lattice (a = 4.230 Å), and is 6.4 Å thick, with its lowest 50% of atoms held and N and Ti outermost. In rev-vdW-DF2 it had the lowest surface energy of 6 endings with the film's own formula, of 6 low-index faces that aren't polar, each in its smallest cell. In rev-vdW-DF2's tests of this slab with Cl, CO and an adatom, a finer k-mesh than the energies' moved an energy of adsorption by up to 0.03 eV (1.4%), a wider cell (where the site was the same) by 0.010 eV (0.5%), and more held layers by 0.12 eV (6.2%), where the percentages are of those energies' mean size. Its low work function can bring the program's warning of density in the vacuum, but 7.5 Å more vacuum moved the energies of NH₃, NH₂ and Br by under 0.001 eV (0.1% of their binding). Vibrations are taken on a rigid slab, so by the reduced mass the stretch of a bond to one of its N, other than H's, can be a quarter or more too low.", "method": "Plane-wave PAW DFT in our DFT code. rev-vdW-DF2 made the structures and vibrations, from starts that learned potentials proposed, and r²SCAN+rVV10, optB88-vdW and RPBE are single points on those structures. optB88-vdW is close kin to rev-vdW-DF2, so their agreement shows little, and RPBE has no dispersion, so it binds large fragments too weakly. A star marks what is adsorbed. Each fragment is alone in its cell on a clean face, where a film that grows is crowded and rough. Energies are electronic, with no zero-point energy unless they say so. The slab is Ti48N48, with its lowest 48 atoms held, in a cell of 1.07 nm² by 22.5 Å, with a dipole correction. Its k-mesh is 2×2 shifted for structures and 3×3 for energies, which are extrapolated from a Gaussian smearing of 0.2 eV. Each energy had a search for lower electronic states. rev-vdW-DF2's also tested for a magnet, and the other methods have spin only where it found one. Wavenumbers are with the slab held still, so by the reduced mass the stretch of a bond to one of its atoms is too low, by up to about half where that atom is much the lighter. Reactants and products are each at their lowest found, and apart, from runs that aren't among those timed here. Free molecules and solids were relaxed in rev-vdW-DF2 too, in cells and meshes of their own, and each method has one cutoff for them and the slab. Atoms count as bonded within 1.22 times the sum of their covalent radii plus 0.1 Å, and hollows of different stacking aren't told apart.", "search": "The learned potential PET-MAD began 18 scans and 40 guesses with the bonds half made, and refined the lowest, which it also tried at 24 other places. Another learned potential climbed from 32 copies of the lowest tops. DFT tried 4 of the lowest paths, and a lower one may exist. Moves between sites and conformers are taken to be faster than the step. One calculator jumped between all these structures, which is the likely cause of any warning on its trajectory's energy.", "known_errors": ["Against 15 barriers of small molecules on Ru, Rh, Ir and NiAl, derived from measurements (three are those of functionals that match molecular beams, one of them RPBE), the mean absolute error was 0.41 eV (46% of the mean size) in rev-vdW-DF2, 0.50 (55%) in r²SCAN+rVV10, 0.35 (39%) in optB88-vdW and 0.16 (18%) in RPBE. On average rev-vdW-DF2 put the 7 from the gas 0.56 eV (77%) too low, the 5 splittings on the surface 0.29 eV (31%) too low and the 3 recombinations 0.28 eV (22%) too high. In rev-vdW-DF2, 29 differences between them of over 0.2 eV (0.87 on average) were 58% off, and 86% had the right sign. So rev-vdW-DF2 missed our pass mark (0.2 eV and 25%, with differences under 50% off and 85% right in sign). RPBE met it. Trends between faces are barely tested. No measured case had a halogen, a precursor or a large ligand, or was on Mo or a silicide.", "A random 162 steps were searched again on PET-MAD alone, about three times as hard and from another seed. In rev-vdW-DF2 its top was over 0.1 eV lower (about 14% of a typical barrier) in 24, and that much higher in 11. Only 10 of the lower ones were converged saddles that lead to the products, and those were at most 0.5 eV lower.", "As a test of the program alone, VASP made r²SCAN+rVV10 single points on the same structures for 1099 steps of smaller fragments without spin. Its barriers differed from our DFT code's by a mean 0.004 eV (0.6% of their mean size), and by at most 0.03."], "outcome": "The top is a saddle that was converged on DFT's forces, with a negative curvature along its mode. DFT relaxations from its two sides gave the structures before and after it. Those could stop at 0.05 eV/Å, so either may be a shelf and no true minimum.", "top_above_the_reactants_eV": {"rev-vdW-DF2": 2.72, "r²SCAN+rVV10": 2.51, "optB88-vdW": 2.6, "RPBE": 2.7, "range": "0.21 eV, 8% of their mean size (0.21 eV without RPBE)"}, "top_above_the_free_molecule_eV": {"rev-vdW-DF2": 2.29, "r²SCAN+rVV10": 1.98, "optB88-vdW": 2.09, "RPBE": 2.85, "range": "0.87 eV, 38% of their mean size (0.31 eV without RPBE)", "signs": "agree"}, "reaction_energy_eV": {"rev-vdW-DF2": 1.89, "r²SCAN+rVV10": 1.89, "optB88-vdW": 2.01, "RPBE": 2.26, "range": "0.37 eV, 18% of their mean size (0.12 eV without RPBE)", "signs": "agree"}, "rates": {"about": "By transition-state theory, at kT/h over the highest in free energy of the top and the two sides, with no tunnelling, diffusion or count of equivalent paths. Where two fragments meet, a constant is per site, and is to be multiplied by both coverages. The adsorbate's atoms vibrate harmonically on a rigid slab, with imaginary modes and those under 50 cm⁻¹ raised to that, which understates the entropy of what is loosely bound.", "°C": [200, 300, 400], "forward": {"rev-vdW-DF2_zero_point_change_to_the_top_eV": -0.18, "rev-vdW-DF2_prefactor_over_the_top_at_300_°C_per_s": "5.5e+11", "log10_rate_constant_per_s": {"rev-vdW-DF2": [-15.4, -10.6, -7.2], "r²SCAN+rVV10": [-13.2, -8.8, -5.7], "optB88-vdW": [-14.1, -9.5, -6.3], "RPBE": [-15.2, -10.4, -7.1], "range": [2.2, 1.8, 1.5], "range_without_RPBE": [2.2, 1.8, 1.5]}}, "backward": {"rev-vdW-DF2_zero_point_change_to_the_top_eV": -0.1, "rev-vdW-DF2_prefactor_over_the_top_at_300_°C_per_s": "6.4e+12", "log10_rate_constant_per_s": {"rev-vdW-DF2": [4.9, 6.4, 7.4], "r²SCAN+rVV10": [7.1, 8.2, 9.0], "optB88-vdW": [7.5, 8.5, 9.3], "RPBE": [9.1, 9.8, 10.3], "range": [4.2, 3.4, 2.9], "range_without_RPBE": [2.6, 2.1, 1.9]}}, "from_the_gas": {"about": "Of an ideal gas that is trapped at every collision, and then either leaves or takes this step, on 15 sites a nm².", "collisions_per_site_and_s_at_10_Pa": [15000.0, 14000.0, 13000.0], "log10_chance_per_collision": {"rev-vdW-DF2": [-26.7, -22.5, -19.6], "r²SCAN+rVV10": [-23.5, -19.8, -17.3], "optB88-vdW": [-24.7, -20.9, -18.1], "RPBE": [-32.7, -27.5, -23.8], "range": [9.2, 7.7, 6.5], "range_without_RPBE": [3.2, 2.7, 2.3]}}}, "in_rev-vdW-DF2": {"apart": {"C2H4*": "no bond to the slab", "CH2*": "C to 1 N and 1 Ti"}, "along_the_path": {"before": {"eV_against_the_top_on_the_structures_mesh": -2.78, "parting_C1–C4_Å": 1.35, "bonded": "no bond to the slab"}, "top": {"eV_against_the_top_on_the_structures_mesh": 0.0, "parting_C1–C4_Å": 2.94, "bonded": "C to 2 Ti; C to 1 Ti"}, "after": {"eV_against_the_top_on_the_structures_mesh": -0.13, "parting_C1–C4_Å": 3.34, "bonded": "C to 2 Ti (×2)"}}, "at_the_top": {"bonds_to_the_slab_Å": {"C1–Ti(s)": [2.05, 2.53], "C4–Ti(s)": [2.0]}, "own_bonds_Å": {"C1–H2": 1.1, "C1–H3": 1.1, "C4–H5": 1.1, "C4–H6": 1.1}, "bader_charge_e": -1.25, "bader_charges_e": {"C1": -0.62, "H2": -0.01, "H3": -0.01, "C4": -0.58, "H5": -0.01, "H6": -0.01}, "work_function_eV": {"clean": 3.17, "with_it": 3.85}, "d_band_centre_of_the_bonded_atoms_when_clean_eV": 0.79, "largest_move_of_a_slab_atom_Å": 0.5, "wavenumbers_cm-1": "117i 163 184 193 421 468 509 526 528 606 687 705 1287 1309 2930 2940 3017 3020", "structure_Å": "C1 0.00 0.00 2.00; H2 -0.38 -0.83 2.61; H3 0.63 0.67 2.61; C4 2.45 -1.62 2.06; H5 2.14 -2.51 2.64; H6 3.16 -1.00 2.63; Ti(s) -0.78 0.52 0.18; Ti(s) 1.59 -1.06 0.35"}}, "notes": ["In RPBE the reactant lies above the free molecule at this structure, so that method's rates here mean little.", "No barrier was sought between the gas and its adsorbed state."], "run_times": ["a search for a fragment's poses with the learned potential PET-MAD (102 atoms): 174 s on 16 vCPUs (AMD EPYC).", "a search for a step's saddles with the learned potential PET-MAD (102 atoms): 1,378 s on 16 vCPUs (AMD EPYC).", "rev-vdW-DF2 search for a saddle and its ends in our DFT code, with the learned potential PET-MAD choosing the steps, 2 runs (102 atoms): 654 to 2,029 s each on 16 vCPUs (AMD EPYC, Intel Xeon).", "rev-vdW-DF2 relaxation of a slab in our DFT code (96 atoms): 72 s on 16 vCPUs (Intel Xeon).", "rev-vdW-DF2 single point on a slab in our DFT code, with a search for lower electronic states, 3 runs (96 to 102 atoms): 50 to 860 s each on 16 vCPUs (AMD EPYC, Intel Xeon).", "r²SCAN+rVV10 single point on a slab in our DFT code, with a search for lower electronic states, 2 runs (96 to 102 atoms): 131 to 235 s each on 16 vCPUs (AMD EPYC).", "optB88-vdW single point on a slab in our DFT code, with a search for lower electronic states, 2 runs (96 to 102 atoms): 51 to 105 s each on 16 vCPUs (AMD EPYC, Intel Xeon).", "RPBE single point on a slab in our DFT code, with a search for lower electronic states, 2 runs (96 to 102 atoms): 47 to 60 s each on 16 vCPUs (AMD EPYC, Intel Xeon).", "searches for saddles and their ends with a learned potential, and not DFT (102 atoms): 13 s on one shared H100.", "rev-vdW-DF2 force constants of an adsorbate by finite differences in our DFT code (102 atoms): 866 s on 16 vCPUs (Intel Xeon)."]}